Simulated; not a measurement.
{"formula": "YWN3", "space_group": "C2/c", "property": "self-trapping of a carrier as a small polaron", "of": {"carrier": "electron"}, "method": {"name": "r²SCAN supercell at one k-point, searched from several distortions in PBEsol, with the carrier's self-interaction avoided by taking its energy from an orbital of the distorted, neutral cell and its forces from a run with a twentieth of it", "program": "VASP 6.6.1, with our DFT code for the permittivities", "known_error": "In 34 cases in oxides and halides, of which only three were free holes, it agreed with measurement on whether a carrier traps itself."}, "notes": ["A starting distortion around a single atom was calculated for W and Y, and for no other element.", "Only a few of the crystal's bonds and sites were distorted, so a trap elsewhere isn't ruled out.", "The values leave out spin–orbit coupling.", "The remaining notes are on the crystal's structure and ground state.", "The gap in r²SCAN is typically 20 to 30% too narrow, by our tests."], "caution": "The crystal's structure or ground state is in some doubt; see the notes after the results.", "values": {"trapping_energy_eV": 0.0}, "structure": {"cell": {"a": 10.997, "b": 9.484, "c": 6.237, "beta": 111.24}, "sites": [["Y", "4e", 0, 0.0893, 0.25], ["Y", "4e", 0, 0.7059, 0.25], ["W", "8f", 0.2091, 0.4093, 0.2321], ["N", "8f", 0.1112, 0.1097, 0.6535], ["N", "8f", 0.133, 0.2417, 0.154], ["N", "8f", 0.143, 0.5011, 0.4436]], "relaxed_in": "r²SCAN", "starting_structure": "a calculated one from the Materials Project"}, "ground_state": {"method": "r²SCAN", "program": "our DFT code", "energy_above_hull_meV_per_atom": 14, "magnetic_order": "none"}, "notes_on_the_results": {"notes": ["The supercell has 60 atoms, and its images lie 9.5 Å apart. In that cell, at one mean-value k-point, away from Γ, VASP relaxed four starting distortions with PBEsol, in which none bound the electron, and then the likeliest of them with r²SCAN. In r²SCAN, at that k-point, the undistorted cell's lowest empty orbital is 67% on W, 19% on Y and 15% on N, counting only what lies within spheres about the atoms, which would miss much of it if it is s-like.", "No self-trapped electron was found. From the likeliest starting structure it spread too far to count as localised in both functionals, even when the forces that it exerts on the atoms were artificially increased. So the trapping energy is given as 0. A large polaron, wider than the cell, isn't ruled out.", "The remaining notes are on the crystal's structure and ground state.", "The crystal lies 14 meV per atom above another structure of this formula, one from our own calculations in space group Pnma."]}, "run_times": {"this_property": ["Our DFT code, r²SCAN single point (20 atoms, 36 k-points): 11 s on 4 vCPUs (Intel Xeon 6975P-C).", "Our DFT code, r²SCAN DFPT Γ-point phonons, permittivity and Born charges with their ground state (20 atoms, 48 k-points, further k-points of its own for the field's response): 5 s on one H100 GPU.", "pydefect, finite-size charge corrections, 2 runs: 3 s each on 4 vCPUs (AMD EPYC)."]}}